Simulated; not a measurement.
{"formula": "Y2RuB10", "space_group": "Pbam", "property": "plasma frequency and Fermi velocity", "method": {"name": "r²SCAN", "program": "The DFT code and BoltzTraP2 26.3.1", "known_error": "In our tests on 28 metals, its plasma frequencies missed the measured ones by 13% in the median and were mostly too high, most of all in the magnets Fe and FeSn, at 1.7 and 2.6 times the measured."}, "notes": ["BoltzTraP2 interpolated the bands from 892 irreducible k-points. The sums over the Fermi surface are at 300 K, without spin–orbit coupling. The plasma frequency is Drude's, unscreened. All electrons are taken to have one mean free path λ, which isn't calculated. Correlations that make electrons heavier are left out."], "values": {"plasma_frequency_eV": 2.44, "rms_fermi_velocity_1e5_m_per_s": 4.95, "resistivity_times_mean_free_path_1e-16_ohm_m2": 42.6, "lowest_plasma_frequency_eV": 2.09, "highest_plasma_frequency_eV": 3.0, "resistivity_times_mean_free_path_along_best_axis_1e-16_ohm_m2": 30.3, "resistivity_times_mean_free_path_along_worst_axis_1e-16_ohm_m2": 54.6}, "structure": {"cell": {"a": 5.696, "b": 11.304, "c": 4.164}, "sites": [["Y", "4g", 0.2247, 0.3708, 0], ["Ru", "2b", 0, 0, 0.5], ["B", "4h", 0.0573, 0.1923, 0.5], ["B", "4h", 0.1204, 0.5415, 0.5], ["B", "4h", 0.1347, 0.6976, 0.5], ["B", "8i", 0.2229, 0.1186, 0.2003]], "relaxed_in": "r²SCAN", "starting_structure": "a calculated one from the Alexandria database"}, "ground_state": {"method": "r²SCAN", "program": "dft", "energy_above_hull_meV_per_atom": 28, "magnetic_order": "none"}, "notes_on_the_results": {"notes": ["The plasma frequency is 3.00 eV along c, 2.14 along b and 2.09 along a, with a root mean square of 2.44. On their own k-mesh, these sums have 0.096 states per eV and atom at the Fermi level.", "The resistivity times λ is 30.3 × 10⁻¹⁶ Ω m² along c, 52.5 along b and 54.6 along a, with a harmonic mean of 42.6."]}, "run_times": {"this_property": ["r²SCAN single point with band energies, 7 runs (26 atoms, 180 k-points): from 13 s (bands at 138 k-points) to 45 s (bands at 892 k-points) on 16 vCPUs (AMD EPYC), summing to 2.9 min.", "BoltzTraP2, band interpolation and Boltzmann transport, 4 runs (26 atoms): from 3 s (5 bands, 64 irreducible k-points) to 6 s (6 bands, 892 irreducible k-points) on 4 vCPUs (AMD EPYC), summing to 15 s.", "Together these used 47 vCPU-minutes."]}}